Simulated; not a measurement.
{"formula": "Ba2AgAu4Ga3", "space_group": "P-4m2", "property": "relaxed structure and formation energy", "method": {"name": "r²SCAN", "program": "our DFT code", "known_error": "On alloys and other crystals with few anions or none in our tests, it missed measured formation enthalpies by 0.05 eV per atom and volumes by 1.5% on average. Its competing phases and elements may have used any of our builds. Put on one zero, their energies agreed within 0.13 meV per atom in nine of ten, but about one magnetic run in fifty ended in another state."}, "notes": ["A learned potential took the relaxation's first steps, and DFT finished it. No distortion of lower symmetry was looked for, except any that an order of spins or orbitals brings, so the crystal may be unstable against one.", "The values with spin–orbit coupling rest on a further run, with no atom moved. All the others leave it out. In our tests on six compounds, our DFT code and VASP differed by 0.01 eV per atom on average in the coupling's effect on the formation energy.", "The hull is built from a list of measured and predicted phases of these elements, in the same method. Most of those were relaxed by a learned potential and then loosely by DFT, which in a few left the potential's cell as it was.", "In our tests the cohesive energies of 22 transition metals missed by 0.4 eV per atom on average, and a compound carries its elements' errors in proportion.", "The states at the Fermi level are averaged over about 0.1 eV.", "A label such as Au1 counts that element's sites, in the structure's order.", "The formation energy is relative to bcc Ba, fcc Ag, fcc Au and α-Ga.", "Our list of phases has no other structure of this formula, so none was compared."], "values": {"formation_energy_eV_per_atom": -0.571, "energy_above_hull_meV_per_atom": 21, "cohesive_energy_eV_per_atom": 3.49, "band_gap_eV": 0.0, "states_at_fermi_level_per_eV_per_atom": 0.48, "unenhanced_sommerfeld_coefficient_mJ_per_K2_per_mol_of_atoms": 1.12, "density_g_per_cm3": 9.83, "volume_Å3_per_atom": 23.31, "magnetic_order": "none", "formation_energy_with_spin_orbit_eV_per_atom": -0.581, "band_gap_with_spin_orbit_eV": 0.0, "states_at_fermi_level_with_spin_orbit_per_eV_per_atom": 0.47, "dimensions_of_bonding": 3, "is_polar": false, "nearest_neighbours_Å": {"Au–Ga": 2.62, "Ag–Au": 2.76, "Ba–Au": 3.53}, "neighbours": {"Ba": "8 Au (4 at 3.53 and 4 at 3.54 Å), 2 Ag at 3.53 Å and 7 Ga (2 at 3.53, 4 at 3.63 and 1 at 3.84 Å)", "Ag": "4 Au at 2.76 Å, 4 Ga at 3.32 Å and 4 Ba at 3.53 Å", "Au1 and Au2": "4 Ga at 2.64 Å, 4 Au at 3.32 Å and 4 Ba at 3.54 Å", "Au3": "3 Ga (1 at 2.62 and 2 at 2.76 Å), 2 Ag at 2.76 Å and 4 Ba at 3.53 Å", "Ga1": "4 Au at 2.76 Å, 4 Ag at 3.32 Å and 4 Ba at 3.53 Å [distorted cuboctahedron]", "Ga2": "5 Au (1 at 2.62 and 4 at 2.64 Å) and 5 Ba (4 at 3.63 and 1 at 3.84 Å)"}, "lowest_mixture_of_other_formulas": [{"formula": "BaAu2Ga2", "space_group": "P4/nmm", "share_of_atoms": 0.75, "formation_energy_eV_per_atom": -0.625, "structure_is_by_analogy": true}, {"formula": "BaAu2", "space_group": "P6/mmm", "share_of_atoms": 0.15, "formation_energy_eV_per_atom": -0.816, "structure_is_from": "the Materials Project"}, {"formula": "Ag", "share_of_atoms": 0.1}], "energy_above_that_mixture_meV_per_atom": 21}, "structure": {"cell": {"a": 4.701, "c": 10.544}, "sites": [["Ba", "2g", 0, 0.5, 0.2493], ["Ag", "1a", 0, 0, 0], ["Au", "1c", 0.5, 0.5, 0.5], ["Au", "1d", 0, 0, 0.5], ["Au", "2g", 0, 0.5, 0.8621], ["Ga", "1b", 0.5, 0.5, 0], ["Ga", "2g", 0, 0.5, 0.6132]], "relaxed_in": "r²SCAN", "before_relaxation": {"source": "a calculated one from the Alexandria database", "space_group": "P-4m2", "cell": {"a": 4.727, "c": 10.807}, "sites": [["Ba", "2g", 0, 0.5, 0.2498], ["Ag", "1a", 0, 0, 0], ["Au", "1c", 0.5, 0.5, 0.5], ["Au", "1d", 0, 0, 0.5], ["Au", "2g", 0, 0.5, 0.86], ["Ga", "1b", 0.5, 0.5, 0], ["Ga", "2g", 0, 0.5, 0.6146]]}}, "notes_on_the_results": {"notes": ["No lower state came from starting with parallel spins."]}, "run_times": {"relaxation_and_ground_state": ["The learned potential PET-MAD, first guess at the structure, which DFT may not use (10 atoms): 13 s on 4 vCPUs (AMD EPYC).", "Our DFT code, r²SCAN single point, 5 runs (10 atoms): from 13 s (144 k-points, light settings) to 34 s (384 k-points) on 4 vCPUs (AMD EPYC), summing to 1.8 min.", "Our DFT code, r²SCAN relaxation (10 atoms, 192 k-points, 5 steps): 12 s on 16 vCPUs (AMD EPYC).", "Our DFT code, r²SCAN single point with band energies (10 atoms, 196 k-points, bands at 121 k-points): 22 s on 16 vCPUs (AMD EPYC).", "Our DFT code, r²SCAN single point with density of states (10 atoms, 72 k-points, 576-point k-mesh for the density of states): 38 s on 4 vCPUs (AMD EPYC).", "Our DFT code, r²SCAN+SOC single point with density of states (10 atoms, 72 k-points, 576-point k-mesh for the density of states): 34 s on 16 vCPUs (AMD EPYC).", "Together these used 29 vCPU-minutes."]}}